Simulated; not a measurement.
{"formula": "SrScAu2Ga2", "space_group": "P-3m1", "property": "orbital make-up of the electronic states", "method": {"name": "r²SCAN, with Löwdin's projections of the states", "program": "our DFT code", "known_error": "In our tests on 61 crystals, our DFT code and VASP agreed within 0.05 eV on a centre and 1 point on a share nine times in ten, but another choice of orbitals often changes a share by 10 to 60% of itself, and typically moves a centre by 0.1 eV, or by 0.3 for an early metal's d and 0.7 for a metal's p."}, "notes": ["Our DFT code projects the states on free atoms' orbitals, made orthogonal by Löwdin's method, and our own script averages over energy, so counts and shares are approximate.", "A shell's centre is the mean energy of the middle 80% of its filled states, over all its element's atoms, and its marks are the means around their 10% and 90% points. Its count includes its share of the bonds, so a formally empty shell has one too.", "Energies are from the Fermi level, and states are counted down to −12 eV, or −17 for Sc 3d, Ga 4s and Ga 4p. A shell may have gaps between its marks, so its centre is a mean and needn't be a level. Weight in a distant band can pull a mark far out, and the centre too.", "Densities of states are of both spins, and are converged to about 5%, except beside narrow peaks and in dips. Those at the Fermi level are averaged over about 0.1 eV, so beside a steep edge they take in its tail.", "The rest of the states lies in shells that aren't named, such as most elements' outer s, or in no orbital, as between the atoms. Most metals' empty p shells aren't projected on, so their neighbours' counts and shares take in part of that weight.", "The empty d shell of Sr is projected on for the shares, and not for the counts.", "The d shells of Sr and Sc are wide enough to take in part of the neighbours' states, so their weight in the filled states and at the Fermi level can be too high.", "These states are calculated without spin–orbit coupling, which would split Au 5d."], "values": {"filled_shells": {"Sc 3d": {"electrons_per_atom": 1.9, "centre_eV": -2.23, "lower_mark_eV": -6.5, "upper_mark_eV": -0.2}, "Au 5d": {"electrons_per_atom": 9.6, "centre_eV": -5.06, "lower_mark_eV": -6.0, "upper_mark_eV": -4.0}, "Ga 4s": {"electrons_per_atom": 1.4, "centre_eV": -6.41, "lower_mark_eV": -8.6, "upper_mark_eV": -2.3}, "Ga 4p": {"electrons_per_atom": 2.8, "centre_eV": -2.44, "lower_mark_eV": -6.0, "upper_mark_eV": -0.4}}, "states_at_the_fermi_level_per_eV_per_atom": 0.43, "mean_states_per_eV_per_atom_in_ranges_from_the_fermi_level": {"−1.5 to 0 eV": 0.53, "−0.3 to 0 eV": 0.51, "0 to 0.3 eV": 0.36, "0 to 1.5 eV": 0.41}, "shares_at_the_fermi_level_percent": {"Ga 4p": 41, "Sc 3d": 27, "Sr 4d": 16, "Au 5d": 7, "Ga 4s": 1, "the rest": 8}, "states_at_the_fermi_level_per_eV_per_atom_of_its_element": {"Sr 4d": 0.41, "Sc 3d": 0.7, "Au 5d": 0.094, "Ga 4s": 0.013, "Ga 4p": 0.52}}, "structure": {"cell": {"a": 4.494, "c": 7.421}, "sites": [["Sr", "1a", 0, 0, 0], ["Sc", "1b", 0, 0, 0.5], ["Au", "2d", "1/3", "2/3", 0.3091], ["Ga", "2d", "1/3", "2/3", 0.6944]], "relaxed_in": "r²SCAN", "starting_structure": "a calculated one from the Alexandria database"}, "ground_state": {"method": "r²SCAN", "program": "our DFT code", "energy_above_hull_meV_per_atom": 0, "magnetic_order": "none"}, "notes_on_the_results": {"notes": ["Within 1.5 eV of the Fermi level the density of states, per eV and atom and averaged over about 0.1 eV, is highest (0.84) at +1.40 eV. Within 1.5 eV of the Fermi level it is lowest (0.27) at +0.45 eV."]}, "run_times": {"this_property": ["Our DFT code, r²SCAN single point with density of states, 2 runs (6 atoms, 405 k-points, 2,601-point k-mesh for the density of states): 13 to 14 s each on 16 vCPUs (AMD EPYC).", "Of these, the runs added for the analysis of the shells (methods run: r²SCAN) used 3.7 vCPU-minutes.", "Of these, the runs added for the analysis of the Fermi level (methods run: r²SCAN) used 3.5 vCPU-minutes.", "A calculation may also rest on runs that weren't added for it."]}}